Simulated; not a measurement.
{"formula": "YbHg3", "space_group": "P6_3/mmc", "property": "optical response and colour of a metal", "method": {"name": "r²SCAN", "program": "dft", "known_error": "In our tests on 21 metals, its reflectance near 633 nm missed the measured one by 4 percentage points in the median, but by 19 to 28 in copper, TiN and AuAl₂, and in an earlier test by 38 in VN."}, "notes": ["The spectrum is that of independent particles, without local fields or spin–orbit coupling. The free electrons' damping isn't calculated, but taken as 0.1 eV. The transitions between bands are smeared by 0.1 eV, and their lifetimes, which would smooth peaks and dips, are left out.", "A reflectance is a flat surface's at normal incidence, and the colour is that of its mirror reflection in daylight. They and ε are means over polarisations. The film is free-standing and has that mean ε, and the sunlight is AM1.5G. The sphere is far smaller than the wavelength, and a value for a range is a mean over photon energy. The dip is the lowest clear local minimum from 390 to 750 nm, and its place is only rough.", "Correlation, which makes the electrons of a narrow f band heavier, is left out, so the real plasma energies are probably lower. r²SCAN misplaces the f levels of Yb, so the transitions from or to them are unreliable.", "The lowest plasmon is taken as the first energy at which ε₁ rises through zero with an ε₂ under 2, or under 5 if that zero is sharp. The strongest peak of energy loss can lie far higher. Over 8 eV ε₁ often grazes zero, so the plasmon can be many eV wide, and another zero could have counted. Its energy hasn't been tested against measurement.", "The remaining notes are on the crystal's structure and ground state.", "r²SCAN binds trivalent Yb too weakly, by about 0.6 eV for each Yb atom beyond its usual error, and divalent YbCl₂ by 0.4, in our tests against measurement. It also puts Yb's filled 4f levels too high, which narrows the gap of a compound of divalent Yb or closes it."], "caution": "The crystal's structure or ground state is in some doubt; see the notes after the results.", "values": {"unscreened_plasma_energy_of_free_electrons_eV": 5.41, "polarisation_of_plasmon_and_onset": "none, as they are those of the mean ε", "lowest_plasmon_eV": 9.47, "interband_onset_eV": null, "reflectance_percent": {"450 nm": 70, "550 nm": 68, "633 nm": 65, "650 nm": 65}, "permittivity_at_633_nm": {"ε1": -9.5, "ε2": 17}, "dip_in_reflectance": {"wavelength_nm": 650, "reflectance_percent": 65}, "interband_ε2": {"0.5 eV": 127, "0.75 eV": 79, "1 eV": 40, "1.25 eV": 23, "1.5 eV": 15, "2 eV": 17, "3 eV": 6.9, "5 eV": 3.3}, "plasmonic_quality_−ε1/ε2_at_633_nm": 0.56, "colour_CIELAB": {"L*": 86, "a*": -2, "b*": -2, "C*": 2}, "sunlight_absorbed_by_an_opaque_piece_percent": 24, "daylight_through_a_10_nm_film_percent": 25, "width_of_hyperbolic_range_eV": 0.0, "absorption_of_a_small_sphere_in_water_um2_per_um3": {"400 to 700 nm": 18, "700 to 1350 nm": 3.3}, "mean_interband_ε2_from_800_to_2500_nm": 52}, "structure": {"cell": {"a": 6.622, "c": 5.043}, "sites": [["Yb", "2c", "1/3", "2/3", 0.25], ["Hg", "6h", 0.8358, 0.6716, 0.25]], "relaxed_in": "r²SCAN", "starting_structure": "a calculated one from the Materials Project"}, "ground_state": {"method": "r²SCAN", "program": "dft", "energy_above_hull_meV_per_atom": 0, "magnetic_order": "none"}, "notes_on_the_results": {"notes": ["The mean ε₁ first rises through zero at 6.87 eV, but with an ε₂ of 2.2 that is too damped to count as a plasmon. With such a loss a zero counts only if its width is under a fifth of its energy, and this one's width is 4.60 eV. The lowest zero that is sharp, or has little loss, is the plasmon at 9.47 eV.", "Up to 8 eV, the mean ε₂ of the transitions between bands has a local peak of 17 at 2.0 eV. It is already over 1 at 0.3 eV, the lowest energy that is looked at, so no onset is given. A clear window, in which it stays under 1 just above the plasmon, is looked for only where the plasmon lies under 5 eV.", "At 633 nm, depending on the polarisation, it reflects 63% across c and 68% along c, a contrast of 5 points.", "The absorption of a small sphere of it in water has no strong, clear peak between 0.5 and 5 eV, but rises to 132 μm² per μm³ by 5 eV. The sphere's plasmon needs ε₁ near −3.5 and a small ε₂.", "From 7.08 eV to 7.46 eV, ε₁ is negative for one polarisation and positive for another, and that is the widest of several such stretches. But to count as hyperbolic it has to be larger in size than ε₂ in both, and no such range is 0.05 eV wide. Within that stretch it comes nearest at 7.24 eV, where ε is 0.18 + 2.3i across c and −0.18 + 2.5i along c.", "The remaining notes are on the crystal's structure and ground state.", "Spin–orbit coupling takes the ground state's density of states at the Fermi level from 0.54 to 0.83 per eV per atom. So large a change may come from a sharp peak, and is then unreliable."]}, "run_times": {"this_property": ["r²SCAN single point with independent-particle optics (8 atoms, 441 k-points, 64 empty bands): 47 min on 4 vCPUs (AMD EPYC)."]}}